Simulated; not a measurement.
{"formula": "Ba2Fe2O5", "space_group": "P4/mmm", "property": "relaxed structure and formation energy", "method": {"name": "r²SCAN+U (U = 2.5 eV on Fe)", "program": "dft", "known_error": "On oxides and halides with a U in our tests, it missed measured formation enthalpies by 0.03 eV per atom and volumes by 1% on average. Its competing phases and elements may have used any of our builds. Put on one zero, their energies agreed within 0.13 meV per atom in nine of ten, but about one magnetic run in fifty ended in another state."}, "notes": ["A learned potential took the relaxation's first steps, and DFT finished it. No distortion of lower symmetry was looked for, except any that an order of spins or orbitals brings, so the crystal may be unstable against one.", "The hull is built from a list of measured and predicted phases of these elements, in the same method. Most of those were relaxed by a learned potential and then loosely by DFT, which in a few left the potential's cell as it was.", "The energies of the metals with a U, and of O₂, F₂ and Cl₂, each have a shift that is fitted to measured formation enthalpies.", "A label such as Ba1 counts that element's sites, in the structure's order.", "The formation energy is relative to bcc Ba, Fe's fitted energy and O₂'s fitted energy.", "The relaxed crystal is itself among the listed phases, one from the Materials Project.", "Its gap is called direct or indirect in the zone of the magnetic cell, which is twice as large as the crystal's primitive cell and folds its bands.", "In our tests on oxides, the gap in r²SCAN with a U missed measured ones by 0.5 eV on average, and was about as often too wide as too narrow.", "r²SCAN+U can choose the wrong magnetic order, or give one to a crystal that really has none."], "structure": {"cell": {"a": 3.983, "c": 8.133}, "sites": [["Ba", "1a", 0, 0, 0], ["Ba", "1b", 0, 0, 0.5], ["Fe", "2h", 0.5, 0.5, 0.2322], ["O", "1c", 0.5, 0.5, 0], ["O", "4i", 0, 0.5, 0.2706]], "relaxed_in": "r²SCAN+U (U = 2.5 eV on Fe)", "before_relaxation": {"source": "a calculated one from the Materials Project", "space_group": "P4/mmm", "cell": {"a": 3.977, "c": 8.157}, "sites": [["Ba", "1a", 0, 0, 0], ["Ba", "1b", 0, 0, 0.5], ["Fe", "2h", 0.5, 0.5, 0.231], ["O", "1c", 0.5, 0.5, 0], ["O", "4i", 0, 0.5, 0.2693]]}}, "values": {"formation_energy_eV_per_atom": -2.321, "energy_above_hull_meV_per_atom": 44, "band_gap_eV": 1.51, "gap_is_direct": false, "least_direct_gap_eV": 1.52, "density_g_per_cm3": 6.0, "volume_Å3_per_atom": 14.34, "magnetic_order": "antiferromagnetic", "kind_of_order_is_decided_in_this_method": true, "net_moment_μB_per_formula_unit": 0.0, "dimensions_of_bonding": 3, "is_polar": false, "nearest_neighbours_Å": {"Fe–O": 1.89, "Ba–O": 2.73}, "neighbours": {"Ba1": "12 O (4 at 2.82 and 8 at 2.97 Å) [BaO₁₂ cuboctahedron]", "Ba2": "8 O at 2.73 Å [distorted BaO₈ cube]", "Fe": "5 O (1 at 1.89 and 4 at 2.02 Å) [FeO₅ square pyramid]", "O1": "2 Fe at 1.89 Å (180° apart) and 4 Ba at 2.82 Å", "O2": "2 Fe at 2.02 Å (162° apart) and 4 Ba (2 at 2.73 and 2 at 2.97 Å)"}, "shortest_distances_of_other_pairs_Å": {"Ba–Fe": 3.39, "Fe–Fe": 3.78, "Ba–Ba": 3.98}, "lowest_mixture_of_other_formulas": [{"formula": "Ba3Fe2O6", "space_group": "I4/mmm", "share_of_atoms": 0.611, "formation_energy_eV_per_atom": -2.464, "structure_is_by_analogy": true}, {"formula": "BaFe2O4", "space_group": "Cmc2_1", "share_of_atoms": 0.389, "formation_energy_eV_per_atom": -2.172, "structure_is_from": "the Materials Project"}], "energy_above_that_mixture_meV_per_atom": 29}, "notes_on_the_results": {"notes": ["Through its 12 O, Ba1 shares faces with 6 Ba and 8 Fe, and corners with 12 Ba. Through its 8 O, Ba2 shares faces with 2 Ba, edges with 4 Ba and 8 Fe, and corners with 8 Ba. Through its 5 O, Fe shares faces with 4 Ba, edges with 4 Ba, and corners with 5 Fe (Fe–O–Fe 162 to 180°).", "The crystal lies 44 meV per atom above another structure of this formula, one from the Materials Project in space group P2_1/c. That structure has a formation energy of −2.365 eV per atom and 15.1 Å³ per atom, and is listed with 126 atoms in its primitive cell. On its own mesh of k-points, that structure's gap is 2.2 eV in r²SCAN+U (a full calculation may find another magnetic order, and a gap that differs by about 1 eV).", "Occupations of the d shells' natural orbitals, out of 1 for each spin, with U = 2.5 eV on Fe: Fe, majority 1.00 × 3, 0.98 × 2 and minority 0.29, 0.24, 0.14 × 2, 0.12."]}, "run_times": {"relaxation_and_ground_state": ["r²SCAN+U single point, 19 runs: from 7 s (9 atoms, 150 k-points, light settings) to 30 s (9 atoms, 648 k-points, spin-polarised) on 4 vCPUs, summing to 5.3 min.", "r²SCAN+U search for the lowest filling of the orbitals (9 atoms, 18 k-points, spin-polarised, light settings): 13 s on 4 vCPUs (AMD EPYC).", "r²SCAN+U relaxation, 2 runs (spin-polarised): 10 s (18 atoms, 36 k-points, 6 steps) and 16 s (9 atoms, 294 k-points, 5 steps) on 16 vCPUs (AMD EPYC).", "r²SCAN+U single point with band energies, 3 runs (18 atoms, 150 k-points, spin-polarised): from 13 s (bands at 25 k-points) to 16 s (bands at 44 k-points) on 16 vCPUs (AMD EPYC), summing to 44 s.", "Together these used 41 vCPU-minutes."]}}